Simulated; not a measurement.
{"formula": "Ba5Al2As6", "space_group": "Pbam", "property": "orbital make-up of the electronic states", "method": {"name": "r²SCAN+rVV10, with Löwdin's projections of the states", "program": "our DFT code", "known_error": "In our tests on 61 crystals, our DFT code and VASP agreed within 0.05 eV on a centre and 1 point on a share nine times in ten, but another choice of orbitals often changes a share by 10 to 60% of itself, and typically moves a centre by 0.1 eV, or by 0.3 for an early metal's d and 0.7 for a metal's p."}, "notes": ["Our DFT code projects the states on free atoms' orbitals, made orthogonal by Löwdin's method, and our own script averages over energy, so counts and shares are approximate.", "A shell's centre is the mean energy of the middle 80% of its filled states, over all its element's atoms, and its marks are the means around their 10% and 90% points. Its count includes its share of the bonds, so a formally empty shell has one too.", "Energies are from the valence-band top, and states are counted down to −17 eV. A shell may have gaps between its marks, so its centre is a mean and needn't be a level. Weight in a distant band can pull a mark far out, and the centre too.", "The shares of the highest filled and the lowest empty state are means over any states that are degenerate with them. Those within 0.3 eV can differ, since a flatter band nearby can outweigh that state.", "The rest of the states lies in shells that aren't named, such as most elements' outer s, or in no orbital, as between the atoms. Most metals' empty p shells aren't projected on, so their neighbours' counts and shares take in part of that weight.", "The empty d shell of Ba is projected on for the shares, and not for the counts.", "The d shell of Ba is wide enough to take in part of the neighbours' states, so its weight in the filled states can be too high.", "These states are calculated without spin–orbit coupling, which would split Ba 5p."], "caution": "The crystal's structure or ground state is in some doubt; see the notes after the results.", "values": {"filled_shells": {"Ba 5p": {"electrons_per_atom": 6.0, "centre_eV": -13.37, "lower_mark_eV": -13.9, "upper_mark_eV": -12.3}, "Al 3p": {"electrons_per_atom": 1.9, "centre_eV": null, "lower_mark_eV": null, "upper_mark_eV": -1.7}, "As 4s": {"electrons_per_atom": 1.7, "centre_eV": -10.01, "lower_mark_eV": -12.1, "upper_mark_eV": -7.5}, "As 4p": {"electrons_per_atom": 4.4, "centre_eV": -1.9, "lower_mark_eV": -4.5, "upper_mark_eV": -0.7}}, "shares_within_0.3_eV_of_the_valence_band_top_percent": {"As 4p": 79, "Ba 5d": 17, "the rest": 4}, "shares_within_0.3_eV_of_the_conduction_band_bottom_percent": {"Ba 5d": 38, "As 4p": 29, "Al 3p": 8, "As 4s": 8, "the rest": 16}, "shares_of_the_highest_filled_state_percent": {"As 4p": 85, "Ba 5d": 12, "the rest": 3}, "shares_of_the_lowest_empty_state_percent": {"Ba 5d": 40, "As 4p": 24, "As 4s": 10, "Al 3p": 9, "the rest": 18}}, "structure": {"cell": {"a": 12.706, "b": 14.295, "c": 4.393}, "sites": [["Ba", "2a", 0, 0, 0], ["Ba", "4g", 0.0866, 0.2559, 0], ["Ba", "4g", 0.1746, 0.5084, 0], ["Al", "4h", 0.1766, 0.7046, 0.5], ["As", "4g", 0.1608, 0.7996, 0], ["As", "4h", 0.0021, 0.412, 0.5], ["As", "4h", 0.1648, 0.102, 0.5]], "relaxed_in": "r²SCAN+rVV10", "starting_structure": "a calculated one from the Alexandria database"}, "ground_state": {"method": "r²SCAN+rVV10", "program": "our DFT code", "energy_above_hull_meV_per_atom": 66, "magnetic_order": "none"}, "notes_on_the_results": {"notes": ["Part of Al 3p lies far down, among the s bands, which pull its lower mark down to −11.2 eV, and can pull its centre too, which comes out at −4.43 eV, so neither is given as a value.", "The highest energy at which Ba 5p holds most of the states is −12.85 eV, and the next band begins 1.35 eV above that.", "The remaining notes are on the crystal's structure and ground state.", "In r²SCAN+rVV10, a gap as narrow as this crystal's is often half the real one, or less."]}, "run_times": {"this_property": ["Our DFT code, r²SCAN+rVV10 single point with density of states, 2 runs (26 atoms, 63 k-points, 260-point k-mesh for the density of states): 66 s to 2.0 min each on 16 vCPUs.", "Of these, the runs added for the analysis of the shells (methods run: r²SCAN+rVV10) used 32 vCPU-minutes.", "Of these, the runs added for the analysis of the band edges (methods run: r²SCAN+rVV10) used 18 vCPU-minutes.", "A calculation may also rest on runs that weren't added for it."]}}